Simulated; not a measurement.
{"film": "amorphous Al₂O₃", "gas": "N₂", "method": "Plane-wave PAW DFT in VASP 6.6.1, at Γ, in fixed periodic cells with one neutral molecule or atom of the gas. The learned potential PET-MAD-S 1.6, with D3, proposed the sites and paths, and chose the optimiser's steps. Any structure here was then relaxed on r²SCAN+rVV10's own forces, with a cutoff of 400 eV and VASP's standard PAW datasets for most non-metals. Those settings also gave the vibrations, and leave multiple bonds such as N₂'s about 1% too long. Energies are single points at those structures, with more accurate datasets and a cutoff of 600 eV, in r²SCAN+rVV10, rev-vdW-DF2, PBE0-D3(BJ) and r²SCAN. The last lacks long-range dispersion, and any of them may prefer another site or path than the first's. Spin is assumed to be absent. Energies have no zero-point or thermal term, unless they say so.", "cells": "The film is modelled by 6 periodic cells, with no surface, which were chosen from 8 for a low energy and a wide gap. First the learned potential PET-MAD-S 1.6 quenched them from the melt at a median of about 60 K/ps, with springs to keep hot anions from pairing. r²SCAN, in an earlier build of our DFT code, then aged each by keeping whichever of over 100 local disturbances lowered it, and r²SCAN+rVV10 relaxed it to zero stress. This case tried 5 of them, with their atoms relaxed again in VASP.", "check_against_measurements": "This case has no verdict of its own. r²SCAN+rVV10's medians, with zero-point energy, were compared with measurements by marks that were set beforehand. Plain, melt-quenched amorphous SiO₂ passes, against silica glass. For He, Ne, H₂, O₂, Ar and N₂ the barriers to diffusion are off by 0.11 eV (14%) on average, and the permeabilities, at 200 to 1,000 °C, by a factor of 5. With Kr too, the permeabilities' activation energies are off by 0.16 eV (19%). Ar's barriers are too high, and O₂'s and N₂'s too low. SiO₂ of ordinary density that was built by bond switching is too open: its permeabilities are about 30 times too high, and their activation energies just miss their mark of 25%. A looser set of four barriers to diffusion, whose real films may differ from these cells, is off by 44%, and misses its mark of 35%. He's in amorphous ZrSiO₄ is within 1%, and water's is too low by under 10% in SiO₂ and by about a quarter in porous SiCOH, but H₂'s in hydrogenated carbon is six times too high. Against membranes that probably have pores or defects, with no mark, the activation energies of He and H₂ in SiC:H are six to eight times too high, and in the most methylated SiCOH, He's is about 20% too high and CO₂'s a third of the measured one. So a deposited film may pass a gas far more easily than these cells do.", "known_errors": "These are of the barrier to permeation in r²SCAN+rVV10, with percentages of the values' mean size. A case's cells scatter by 0.42 eV (37%) on average, as a standard deviation, so a median of five is itself rough. In cells of 22 films, nearly all of light elements, eight k-points or single points in a second code (our DFT code) each moved it by under 0.01 eV (under 1%) on average. Relaxing at the final settings moved it by 0.02 eV (1%), mostly through one cell that fell by a fifth. In the learned potential, eight copies of the cell with one molecule lowered it by 0.04 eV (3%) on average, and by up to 0.12 eV, in the 20 that converged. A harder search from another seed gave the same value, to 0.03 eV, in 24 of 28 cells, a lower one in two, a higher one in one, and no path in one. ", "film_alone": {"atoms_in_a_cell": {"Al": 44, "O": 66}, "density_g_per_cm3": 3.18, "median_gap_at_Γ_eV": {"r²SCAN+rVV10": 4.31, "rev-vdW-DF2": 3.71, "PBE0-D3(BJ)": 6.23, "r²SCAN": 4.39}}, "definitions": "A cell's path is the lowest that was found on which the gas can go on without end, in any one direction, through the periodic film. A window is a narrow place between two voids, and a top is a maximum of the energy along a path. The barrier to permeation is the highest top's energy minus the free gas's, and is negative where the whole path lies below that. The barrier to diffusion is that top's energy minus the cell's lowest site's, for a gas that has come to equilibrium among the sites. The gas has to stay whole, with no new covalent bond, though it may bind to a metal's ion, and H₂O, NH₃, HF and H₂ to any cation. Nothing here includes pinholes, cracks, grain boundaries, pores wider than a cell or transport after a reaction, any of which can carry far more in a real film. The potential searched the windows, dropping any hop in which the gas reacts, and it alone shows that a path joins up. DFT converged those of its tops that could be the highest, and their rivals, and then relaxed to both sides of the highest. A ring is a loop of the film's bonds at that top. The gas is followed in straight lines from the top to the minima on both sides, and may cross the smallest ring well before or after the top, which counts only if that ring is still whole. A larger ring is also named if one was found around the gas at the top. A top's lowest vibration is taken for the one along the path, and is left out. The gas's vibrations are harmonic, with the film held. One whose force constant is negative or under 0.05 eV/Å² is listed as soft, and is raised to that wherever it's used. The film's strain energy is that of its atoms as they stand, with the gas taken away, minus the relaxed film's. Two of the film's atoms count as bonded up to 0.33 Å beyond their covalent radii's sum, but not a metal to a metal, Si or Ge, nor two cations that only share an edge. A bond is listed as broken or made only if their distance also changes by more than 0.5 Å.", "cells_with_a_value": 5, "doubts": ["Some of these results are doubtful; see the notes after them."], "median_barrier_to_permeation_eV": {"r²SCAN+rVV10": 5.05, "rev-vdW-DF2": 5.21, "PBE0-D3(BJ)": 5.23, "r²SCAN": 5.38}, "methods_with_dispersion_agree_on_that": {"on_the_sign": true, "spread_eV": 0.18, "as_a_percent_of_r²SCAN+rVV10's": 4}, "median_barrier_to_diffusion_eV": {"r²SCAN+rVV10": 4.32, "rev-vdW-DF2": 4.2, "PBE0-D3(BJ)": 4.37, "r²SCAN": 4.29}, "r²SCAN+rVV10's_medians_with_the_gas's_zero-point_energy_eV": {"permeation": 5.13, "diffusion": 4.33}, "rough_permeability": {"about": "By transition-state theory at each cell's highest top alone: (kT/h) × (q_top/q_gas) × exp(−E/kT) × L²/(3V) ÷ RT. E is the barrier to permeation with no zero-point energy, L the path's repeat and V the cell's volume. q_top is the partition function of the gas's vibrations there, less the lowest, and q_gas the free ideal gas's in a unit volume, both from the bottoms of their wells. Every method takes r²SCAN+rVV10's vibrations. For a dilute gas, the flux through a film is this times the difference in pressure, divided by the thickness. It leaves out other paths and tops, tunnelling, the film's own motion and any change in the film on heating. It's therefore uncertain by a power of ten at best, and by many where the barrier is high, the film is cold or the cells differ.", "median_log10_of_mol_per_m_s_Pa": {"25 °C": {"r²SCAN+rVV10": -102.5, "rev-vdW-DF2": -104.8, "PBE0-D3(BJ)": -105.0, "r²SCAN": -108.1}, "200 °C": {"r²SCAN+rVV10": -70.6, "rev-vdW-DF2": -71.9, "PBE0-D3(BJ)": -71.9, "r²SCAN": -74.1}, "400 °C": {"r²SCAN+rVV10": -54.4, "rev-vdW-DF2": -55.2, "PBE0-D3(BJ)": -55.1, "r²SCAN": -56.9}}, "r²SCAN+rVV10's_in_each_cell": {"25 °C": [-105.1, -100.9, -102.5, -108.9, -91.3], "200 °C": [-72.0, -69.4, -70.6, -74.6, -63.5], "400 °C": [-55.2, -53.5, -54.4, -57.2, -49.3]}}, "by_cell": {"cell 1": {"search": "The potential tried 70 windows and relaxed 105 hops among 70 sites, in 66,952 force calls. The path repeats after 14.8 Å. DFT was run at 2 of its 10 tops, and at 5 of rival paths.", "highest_top": {"energy_above_the_free_gas_eV": {"r²SCAN+rVV10": 5.24, "rev-vdW-DF2": 5.48, "PBE0-D3(BJ)": 5.23, "r²SCAN": 5.54}, "r²SCAN+rVV10": {"it_is": "a converged saddle", "zero-point_energy_above_the_free_gas's_eV": 0.07, "gas's_wavenumbers_per_cm": [260, 300, 380, 420, 2280], "gas's_bonds_Å": [1.128], "nearest_contacts_Å": "N···Al 2.18, N···O 2.23, N···O 2.27, N···Al 2.38, N···O 2.39, N···O 2.44", "gas's_Bader_charge": -0.24, "from_its_centre_to_the_untouched_film's_nearest_atom_Å": 0.79, "film's_largest_move_Å": "O 1.52", "film's_strain_energy_eV": 2.45, "part_of_that_which_stays_once_the_film_is_relaxed_without_the_gas_eV": 0.98, "film's_bonds_changed": {"broken": {"Al–O": 6}, "made": {"Al–O": 4}}, "gas's_atoms_from_its_centre_Å": "N 0.42 -0.37 -0.05; N -0.42 0.37 0.05", "film's_atoms_within_4_Å_of_that_centre": "O -1.24 -0.76 -1.69; O 1.41 1.26 1.20; Al -0.72 -2.16 -0.53; Al 1.57 1.63 -0.65; O -1.20 -0.33 2.20; Al 0.13 0.92 2.39; O 1.25 0.72 -2.16; O 0.01 -2.48 1.11; Al -0.45 0.30 -2.87; Al -0.12 -1.64 2.77; O -2.95 -1.41 0.18; O 0.73 3.14 -0.94; O 0.36 -2.90 -1.75; Al -2.94 -0.27 1.72; Al -2.99 -0.93 -1.59; O 0.86 -0.20 3.51; O -0.40 2.51 2.66; O 3.24 1.87 -0.20; O -1.50 1.70 -3.03; O -2.91 1.54 2.08; Al 2.76 2.37 1.42; O -2.01 -3.29 -1.04"}}, "barrier_to_diffusion_eV": {"r²SCAN+rVV10": 4.34, "rev-vdW-DF2": 4.49, "PBE0-D3(BJ)": 4.31, "r²SCAN": 4.29}, "the_step_across_that_top_in_r²SCAN+rVV10": {"gas's_move_Å": 4.6, "film's_largest_move_Å": 0.5, "smallest_ring_found_that_the_gas_passes_through": "Al₅O₅", "top_above_the_minima_on_its_two_sides,_at_the_relaxations'_settings_eV": [3.24, 3.26]}}, "cell 2": {"search": "The potential tried 72 windows and relaxed 90 hops among 57 sites, in 69,727 force calls. The path repeats after 10.5 Å. DFT was run at 2 of its 5 tops, and at 4 of rival paths. It found a dip beside the highest, and so searched on beyond that.", "highest_top": {"energy_above_the_free_gas_eV": {"r²SCAN+rVV10": 4.98, "rev-vdW-DF2": 5.21, "PBE0-D3(BJ)": 5.05, "r²SCAN": 5.29}, "r²SCAN+rVV10": {"it_is": "a converged saddle", "zero-point_energy_above_the_free_gas's_eV": 0.07, "gas's_wavenumbers_per_cm": [240, 270, 400, 560, 2150], "gas's_bonds_Å": [1.142], "nearest_contacts_Å": "N···O 1.95, N···Al 2.00, N···Al 2.40, N···O 2.45, N···O 2.46, N···O 2.47", "gas's_Bader_charge": -0.39, "from_its_centre_to_the_untouched_film's_nearest_atom_Å": 0.73, "film's_largest_move_Å": "O 1.48", "film's_strain_energy_eV": 2.84, "film's_bonds_changed": {"broken": {"Al–O": 2}, "made": {"Al–O": 2}}, "gas's_atoms_from_its_centre_Å": "N -0.42 -0.11 0.37; N 0.42 0.11 -0.37", "film's_atoms_within_4_Å_of_that_centre": "O 1.21 -1.66 -0.52; Al -1.64 1.47 0.41; O -0.38 2.45 -0.25; Al 2.10 -1.08 0.87; O -2.46 0.51 -0.86; Al -0.22 -2.63 -0.38; O -1.61 -1.97 -1.16; Al 1.38 2.43 -0.52; O -1.70 1.01 2.14; Al -1.75 -0.55 -2.30; O 2.27 1.66 0.91; O 1.88 -0.26 2.49; O -0.94 1.04 -2.83; O -0.81 -2.73 1.40; O 2.78 1.76 -1.49; O 3.61 -0.70 0.03; Al 2.00 1.60 2.65; O 1.99 -2.63 1.71; O 0.40 2.07 3.27; Al -0.81 2.81 -2.59; O 1.76 0.18 -3.49; Al -0.92 1.02 3.69; O -0.74 -1.26 -3.69"}}, "barrier_to_diffusion_eV": {"r²SCAN+rVV10": 4.29, "rev-vdW-DF2": 4.2, "PBE0-D3(BJ)": 4.37, "r²SCAN": 4.27}, "the_step_across_that_top_in_r²SCAN+rVV10": {"gas's_move_Å": 0.9, "film's_largest_move_Å": 1.0, "top_above_the_minima_on_its_two_sides,_at_the_relaxations'_settings_eV": [0.04, 0.99]}}, "cell 3": {"search": "The potential tried 70 windows and relaxed 120 hops among 72 sites, in 69,608 force calls. The path repeats after 10.4 Å. DFT was run at 4 of its 10 tops, and at 3 of rival paths.", "highest_top": {"energy_above_the_free_gas_eV": {"r²SCAN+rVV10": 5.05, "rev-vdW-DF2": 5.02, "PBE0-D3(BJ)": 5.23, "r²SCAN": 5.38}, "r²SCAN+rVV10": {"it_is": "a converged saddle", "zero-point_energy_above_the_free_gas's_eV": 0.09, "gas's_wavenumbers_per_cm": [370, 380, 470, 540, 2170], "gas's_bonds_Å": [1.139], "nearest_contacts_Å": "N···Al 2.02, N···O 2.05, N···O 2.19, N···O 2.29, N···O 2.31, N···Al 2.37", "gas's_Bader_charge": -0.39, "from_its_centre_to_the_untouched_film's_nearest_atom_Å": 1.66, "film's_largest_move_Å": "O 0.78", "film's_strain_energy_eV": 2.32, "film's_bonds_changed": {"broken": {"Al–O": 1}, "made": {"Al–O": 3}}, "gas's_atoms_from_its_centre_Å": "N -0.57 -0.04 -0.05; N 0.57 0.04 0.05", "film's_atoms_within_4_Å_of_that_centre": "O 0.75 2.00 -0.52; Al -1.45 -1.18 1.37; Al -0.08 2.08 1.05; O -1.19 0.78 1.89; O 0.30 -2.22 0.79; O 1.27 -0.84 -1.95; Al 1.25 -2.11 -0.71; O -1.35 -0.27 -2.20; O 1.46 1.58 1.96; O -2.07 -2.28 -0.10; Al 0.12 0.03 -3.24; Al -2.43 -1.61 -1.69; Al -2.65 0.92 -2.19; O 0.16 -3.20 -1.61; O -1.32 3.33 0.32; Al 2.61 0.21 -2.48; Al 1.30 0.60 3.36; O -3.17 -0.80 1.87; O -1.17 -2.33 2.80; Al 1.90 3.11 -1.23; Al -1.02 -3.75 -0.31; O -2.68 2.50 -1.44; Al 0.32 -3.34 2.16"}}, "barrier_to_diffusion_eV": {"r²SCAN+rVV10": 4.32, "rev-vdW-DF2": 4.11, "PBE0-D3(BJ)": 4.42, "r²SCAN": 4.31}, "the_step_across_that_top_in_r²SCAN+rVV10": {"gas's_move_Å": 4.3, "film's_largest_move_Å": 0.8, "smallest_ring_found_that_the_gas_passes_through": "Al₅O₅", "top_above_the_minima_on_its_two_sides,_at_the_relaxations'_settings_eV": [0.33, 4.26]}}, "cell 4": {"search": "The potential tried 70 windows and relaxed 109 hops among 70 sites, in 63,458 force calls. The path repeats after 10.4 Å. DFT was run at 4 of its 20 tops, and at 7 of rival paths.", "highest_top": {"energy_above_the_free_gas_eV": {"r²SCAN+rVV10": 5.41, "rev-vdW-DF2": 5.34, "PBE0-D3(BJ)": 5.56, "r²SCAN": 5.76}, "r²SCAN+rVV10": {"it_is": "a converged saddle", "zero-point_energy_above_the_free_gas's_eV": 0.1, "gas's_wavenumbers_per_cm": [350, 410, 420, 470, 2480], "gas's_bonds_Å": [1.11], "nearest_contacts_Å": "N···Al 1.89, N···O 2.03, N···Al 2.07, N···O 2.24, N···O 2.29, N···O 2.41", "gas's_Bader_charge": -0.32, "from_its_centre_to_the_untouched_film's_nearest_atom_Å": 1.65, "film's_largest_move_Å": "Al 0.80", "film's_strain_energy_eV": 2.78, "part_of_that_which_stays_once_the_film_is_relaxed_without_the_gas_eV": 0.34, "film's_bonds_changed": {"broken": {"Al–O": 2}, "made": {"Al–O": 2}}, "gas's_atoms_from_its_centre_Å": "N 0.04 -0.36 0.42; N -0.04 0.36 -0.42", "film's_atoms_within_4_Å_of_that_centre": "O -1.00 -0.82 -1.77; O 0.18 2.19 0.84; Al -0.30 -1.62 1.78; O 1.86 -1.21 -1.04; Al -0.56 2.33 -0.78; O -1.33 -0.01 2.22; Al 0.56 -1.38 -2.31; O -2.13 1.48 -1.15; Al 2.57 -1.02 0.67; Al -1.04 1.73 2.03; O -0.94 -2.70 0.38; O 1.47 -1.43 2.04; O 2.75 0.78 0.57; O 0.72 2.19 -1.98; Al 1.94 2.31 1.04; Al -1.73 -2.43 -1.26; Al -2.47 0.05 -2.21; O -3.62 -0.24 0.66; O 0.85 -0.12 -3.63; O -2.54 2.42 1.31; O -0.44 -2.98 -2.39; Al 1.93 1.22 -3.19; Al -3.15 -0.19 2.36; O -3.28 -1.50 -1.66"}}, "barrier_to_diffusion_eV": {"r²SCAN+rVV10": 4.86, "rev-vdW-DF2": 4.64, "PBE0-D3(BJ)": 4.95, "r²SCAN": 4.86}, "the_step_across_that_top_in_r²SCAN+rVV10": {"gas's_move_Å": 0.0, "film's_largest_move_Å": 1.3, "top_above_the_minima_on_its_two_sides,_at_the_relaxations'_settings_eV": [0.61, 0.68]}}, "cell 5": {"search": "The potential tried 71 windows and relaxed 107 hops among 78 sites, in 67,347 force calls. The path repeats after 10.5 Å. DFT was run at 10 of its 15 tops, and at 1 of rival paths.", "highest_top": {"energy_above_the_free_gas_eV": {"r²SCAN+rVV10": 4.38, "rev-vdW-DF2": 4.5, "PBE0-D3(BJ)": 4.47, "r²SCAN": 4.7}, "r²SCAN+rVV10": {"it_is": "a converged saddle", "zero-point_energy_above_the_free_gas's_eV": 0.1, "gas's_wavenumbers_per_cm": [280, 370, 440, 520, 2430], "gas's_bonds_Å": [1.114], "nearest_contacts_Å": "N···Al 1.99, N···Al 1.99, N···O 2.03, N···O 2.31, N···O 2.37, N···O 2.38", "gas's_Bader_charge": -0.3, "from_its_centre_to_the_untouched_film's_nearest_atom_Å": 1.42, "film's_largest_move_Å": "O 1.54", "film's_strain_energy_eV": 3.27, "film's_bonds_changed": {"broken": {"Al–O": 4}, "made": {"Al–O": 3}}, "gas's_atoms_from_its_centre_Å": "N 0.22 0.08 -0.51; N -0.22 -0.08 0.51", "film's_atoms_within_4_Å_of_that_centre": "O -2.20 -0.52 0.49; Al -0.09 0.40 2.43; O 1.72 0.59 1.70; Al 1.31 0.62 -2.08; O 0.61 2.14 -1.48; O 2.04 -1.89 0.15; O -0.81 2.01 1.76; O 0.97 -1.07 -2.44; O -1.70 -0.03 -2.31; Al 1.99 -1.17 1.75; Al -2.80 -0.70 -1.16; O 0.55 -1.34 2.75; Al 1.40 -2.51 -1.43; O -0.20 -3.14 -0.95; O -1.71 -0.20 3.02; Al -1.74 -3.13 0.02; Al -3.07 -0.16 1.92; Al -2.39 2.56 1.24; Al 3.12 1.56 1.34; Al 1.51 3.37 -0.63; O 3.10 0.61 -2.09; O -2.72 2.79 -0.46"}}, "barrier_to_diffusion_eV": {"r²SCAN+rVV10": 2.99, "rev-vdW-DF2": 3.08, "PBE0-D3(BJ)": 2.98, "r²SCAN": 2.95}, "the_step_across_that_top_in_r²SCAN+rVV10": {"gas's_move_Å": 1.0, "film's_largest_move_Å": 1.8, "top_above_the_minima_on_its_two_sides,_at_the_relaxations'_settings_eV": [1.24, 0.82]}}}, "notes_on_the_results": {"doubts": ["The gas broke up or bonded to the film in 41 of the learned potential's 1254 relaxations to a site. Those runs are left out. Many starts force it into tight places, so that share isn't a likelihood. Such a reaction could hold it more tightly, or carry it through in another form. A path also has to go round any hop in which it reacts, which can make the barrier far higher.", "The search in cell 1 stopped at its limit, so a lower path is more likely to have been missed there.", "At cell 2's highest top, the gas has taken 0.4 of an electron, so it's partly an ion, which semilocal functionals tend to favour.", "In cell 2, r²SCAN+rVV10 confirmed no saddle at 1 of the path's tops, and slid well aside and below the proposal there, so the value may be too low.", "The search in cell 2 stopped at its limit, so a lower path is more likely to have been missed there.", "At cell 3's highest top, the gas has taken 0.4 of an electron, so it's partly an ion, which semilocal functionals tend to favour.", "The search in cell 3 stopped at its limit, so a lower path is more likely to have been missed there.", "Across cell 4's highest top the gas's centre moves only 0.0 Å, so there it only turns or shifts, and a lower path may avoid that.", "At cell 4's highest top, the gas has taken 0.3 of an electron, so it's partly an ion, which semilocal functionals tend to favour.", "The search in cell 4 stopped at its limit, so a lower path is more likely to have been missed there.", "In cell 5, r²SCAN+rVV10 confirmed no saddle at 2 of the path's tops, and slid well aside and below the proposal there, so the value may be too low.", "The search in cell 5 stopped at its limit, so a lower path is more likely to have been missed there."]}, "run_times": ["r²SCAN+rVV10 relaxation and vibrations of the free gas, in VASP (2 atoms): 443 s on 16 vCPUs (Intel Xeon).", "single points in r²SCAN+rVV10, then rev-vdW-DF2, then r²SCAN, then PBE0-D3(BJ), in VASP, 16 runs (2 to 112 atoms): 156 to 1,920 s each on 16 vCPUs (AMD EPYC, Intel Xeon).", "r²SCAN+rVV10 relaxation of the film alone, in VASP, 12 runs (110 atoms): 95 to 888 s each on 16 vCPUs (AMD EPYC, Intel Xeon).", "the search for sites and paths with the learned potential PET-MAD-S 1.6, 5 runs (112 atoms): 10,651 to 11,477 s each on 16 vCPUs (AMD EPYC).", "r²SCAN+rVV10 relaxation of the gas at a site, in VASP, 10 runs (112 atoms): 146 to 333 s each on 16 vCPUs (AMD EPYC, Intel Xeon).", "r²SCAN+rVV10 search for the saddle at a top, in VASP, 43 runs (112 atoms): 265 to 2,041 s each on 16 vCPUs (AMD EPYC, Intel Xeon).", "r²SCAN+rVV10 relaxations from both sides of the highest top, in VASP, 5 runs (112 atoms): 604 to 1,536 s each on 16 vCPUs (AMD EPYC, Intel Xeon).", "single points in r²SCAN+rVV10, in VASP, 10 runs (110 atoms): 158 to 246 s each on 16 vCPUs (AMD EPYC, Intel Xeon).", "r²SCAN+rVV10 vibrations of the gas in the held film, in VASP, 10 runs (112 atoms): 461 to 732 s each on 16 vCPUs (AMD EPYC, Intel Xeon)."]}